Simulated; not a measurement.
{"formula": "Cs3ScV2O8", "space_group": "P-3m1", "property": "elastic stiffness", "method": {"name": "r²SCAN, from the stresses under strains of about 1% with the atoms relaxed, at 0 K", "program": "dft", "known_error": "In our tests of r²SCAN on semiconductors and insulators without moments, the bulk modulus was typically 6% from the measured one (167 crystals), and the shear modulus 4%, mostly too high (57)."}, "notes": ["The constants are the independent ones, in Voigt's notation, with x along a and y in the plane of a and b.", "The first three moduli are a polycrystal's, as Hill's means of Reuss's and Voigt's bounds, and they give the sound speeds and the Debye temperature. The hydrostatic bulk modulus is a single crystal's, in the limit of zero pressure. The minimum conductivity is Cahill's estimate of what vibrations alone would carry in the same solid fully disordered, at high temperature, and isn't the crystal's.", "An elastically stable crystal can still have unstable vibrations.", "The remaining notes are on the crystal's structure and ground state.", "In a chromate or an alkali metal's vanadate, the gap in r²SCAN can be too wide, as four were by 15 to 23% in our tests."], "caution": "Some of these results are doubtful; see the notes after them.", "values": {"bulk_modulus_GPa": 58.3, "shear_modulus_GPa": 24.4, "young_modulus_GPa": 64.3, "poisson_ratio": 0.32, "elastically_stable": true, "elastic_constants_GPa": {"C11": 129, "C12": 48.0, "C13": 34.8, "C33": 65.9, "C44": 16.4, "C14": -10.4}, "density_g_per_cm3": 4.43, "hydrostatic_bulk_modulus_GPa": 54.5, "bulk_modulus_bounds_GPa": [54.5, 62.1], "shear_modulus_bounds_GPa": [20.4, 28.4], "universal_anisotropy_index": 2.1, "bulk_over_shear_modulus": 2.39, "young_moduli_along_x_y_z_GPa": [91.3, 91.3, 52.2], "linear_compressibilities_along_x_y_z_per_TPa": [3.37, 3.37, 11.6], "longitudinal_sound_speed_km_per_s": 4.53, "transverse_sound_speed_km_per_s": 2.35, "mean_sound_speed_km_per_s": 2.63, "debye_temperature_K": 298, "minimum_lattice_thermal_conductivity_W_per_m_K": 0.75}, "structure": {"cell": {"a": 5.914, "c": 8.339}, "sites": [["Cs", "1a", 0, 0, 0], ["Cs", "2d", "1/3", "2/3", 0.2577], ["Sc", "1b", 0, 0, 0.5], ["V", "2d", "1/3", "2/3", 0.7058], ["O", "2d", "1/3", "2/3", 0.9055], ["O", "6i", 0.1721, 0.8279, 0.6426]], "relaxed_in": "r²SCAN", "starting_structure": "a calculated one, made by putting other elements into a structure from the Materials Project or the Crystallography Open Database and relaxing it with the learned potential PET-OMat"}, "ground_state": {"method": "r²SCAN", "program": "dft", "energy_above_hull_meV_per_atom": 0, "magnetic_order": "none"}, "notes_on_the_results": {"notes": ["The crystal is so anisotropic that its polycrystal's shear modulus, and what follows from that, is only a rough guide."]}, "run_times": {"this_property": ["r²SCAN relaxation in a fixed cell for the elastic constants, 5 runs (14 atoms, 100 k-points): from 4 s (2 steps) to 18 s (7 steps) on 16 vCPUs, summing to 64 s."]}}